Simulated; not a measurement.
{"formula": "Ba2Cu2O5", "space_group": "Pna2_1", "property": "spin–orbit splittings at the band edges", "method": {"name": "r²SCAN with spin–orbit coupling", "program": "dft", "known_error": "In our tests on 11 semiconductors with no atom heavier than tellurium, r²SCAN's split-off energies were typically 5% under the measured ones (in Carrier and Wei, arXiv:cond-mat/0403409), while its gaps are usually too narrow, and its spin splittings have had only one test against measurement (Sakano et al., arXiv:1205.3005)."}, "notes": ["The bands, and so the gap, were made self-consistent with spin–orbit coupling, with no atom moved.", "Coordinates of k are in the reciprocal axes of the conventional cell.", "The remaining notes are on the crystal's structure and ground state.", "In our tests on oxides and fluorides of Cu or Ag that is beyond divalent, the gap in r²SCAN was typically 45 to 65% narrower than HSE06's, which may itself be too wide."], "caution": "The crystal's structure or ground state is in some doubt; see the notes after the results.", "values": {"r²SCAN_gap_without_the_coupling_eV": 1.33, "r²SCAN_gap_with_the_coupling_eV": 1.32, "valence_top_at": "near k = (0.33, 0, 0)", "conduction_bottom_at": "near k = (0, 0, 0.33)", "valence_spin_splitting_meV": 2, "conduction_spin_splitting_meV": 0}, "structure": {"cell": {"a": 10.596, "b": 4.125, "c": 13.91}, "sites": [["Ba", "4a", 0.0434, 0.1818, 0], ["Ba", "4a", 0.2088, 0.171, 0.3227], ["Cu", "4a", 0.0126, 0.3406, 0.708], ["Cu", "4a", 0.2346, 0.1569, 0.6188], ["O", "4a", 0.044, 0.6642, 0.331], ["O", "4a", 0.0819, 0.3274, 0.5865], ["O", "4a", 0.1255, 0.4425, 0.1624], ["O", "4a", 0.164, 0.1617, 0.7405], ["O", "4a", 0.2085, 0.672, 0.9964]], "relaxed_in": "r²SCAN", "starting_structure": "a calculated one from the Materials Project"}, "ground_state": {"method": "r²SCAN", "program": "dft", "energy_above_hull_meV_per_atom": 28, "magnetic_order": "none"}, "notes_on_the_results": {"notes": ["Without the coupling, neither edge is a threefold level that lies clear of the other bands, so no split-off energy is given.", "Spins at the valence edge: the band's two branches lie 2.1 meV apart. The edge lies 0.099 Å⁻¹ from the zone-boundary point k = (0.5, 0, 0), where time reversal makes them meet, and 5.3 meV higher than the band there. That is more than the splitting, so the edge has been moved by something else, and no linear coefficient describes it.", "Spins at the conduction edge: the band's two branches lie within 1 meV of each other. The edge lies 0.075 Å⁻¹ from the zone-boundary point k = (0, 0, 0.5), where time reversal makes them meet, and 3.2 meV lower than the band there. That is more than the splitting, so the edge has been moved by something else, and no linear coefficient describes it.", "The remaining notes are on the crystal's structure and ground state.", "Learned potentials relaxed some other structures of this formula and put them higher, and DFT didn't calculate them, so one may still be lower."]}, "run_times": {"this_property": ["r²SCAN+SOC single point with band energies (36 atoms, 20 k-points, with a search for the band edges over many further k-points): 4.8 min on 16 vCPUs (AMD EPYC)."]}}